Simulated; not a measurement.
{"formula": "Pd2In2Al", "space_group": "P-3m1", "property": "plasma frequency and Fermi velocity", "method": {"name": "r²SCAN", "program": "The DFT code and BoltzTraP2 26.3.1", "known_error": "In our tests on 28 metals, its plasma frequencies missed the measured ones by 13% in the median and were mostly too high, most of all in the magnets Fe and FeSn, at 1.7 and 2.6 times the measured."}, "notes": ["BoltzTraP2 interpolated the bands from 606 irreducible k-points. The sums over the Fermi surface are at 300 K, without spin–orbit coupling. The plasma frequency is Drude's, unscreened. All electrons are taken to have one mean free path λ, which isn't calculated. Correlations that make electrons heavier are left out."], "values": {"plasma_frequency_eV": 5.88, "rms_fermi_velocity_1e5_m_per_s": 10.0, "resistivity_times_mean_free_path_1e-16_ohm_m2": 15.0, "lowest_plasma_frequency_eV": 5.11, "highest_plasma_frequency_eV": 6.22, "resistivity_times_mean_free_path_along_best_axis_1e-16_ohm_m2": 13.7, "resistivity_times_mean_free_path_along_worst_axis_1e-16_ohm_m2": 18.5}, "structure": {"cell": {"a": 4.368, "c": 5.58}, "sites": [["Pd", "2d", "1/3", "2/3", 0.1386], ["In", "2d", "1/3", "2/3", 0.6437], ["Al", "1a", 0, 0, 0]], "relaxed_in": "r²SCAN", "starting_structure": "a calculated one from the Open Quantum Materials Database"}, "ground_state": {"method": "r²SCAN", "program": "dft", "energy_above_hull_meV_per_atom": 39, "magnetic_order": "none"}, "notes_on_the_results": {"notes": ["The plasma frequency is 6.22 eV in the ab plane and 5.11 along c, with a root mean square of 5.88. On their own k-mesh, these sums have 0.24 states per eV and atom at the Fermi level.", "The resistivity times λ is 13.7 × 10⁻¹⁶ Ω m² in the ab plane and 18.5 along c, with a harmonic mean of 15.0."]}, "run_times": {"this_property": ["r²SCAN single point with band energies, 4 runs (5 atoms, 486 k-points): from 9 s (bands at 101 k-points) to 16 s (bands at 320 k-points) on 4 vCPUs (AMD EPYC), summing to 46 s.", "r²SCAN single point with band energies (5 atoms, 486 k-points, bands at 606 k-points): 7 s on 16 vCPUs (AMD EPYC).", "BoltzTraP2, band interpolation and Boltzmann transport, 3 runs (5 atoms, 4 bands): from 10 s (231 irreducible k-points) to 12 s (606 irreducible k-points) on 4 vCPUs (AMD EPYC), summing to 33 s.", "Together these used 7.1 vCPU-minutes."]}}